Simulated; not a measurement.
{"formula": "SiC", "space_group": "P6_3mc", "property": "point defect", "of": {"defect": "Na on C's site", "site": ["C", "2b", "1/3", "2/3", 0.4381]}, "method": {"name": "r²SCAN supercell at one k-point, searched from several starting structures in PBEsol, corrected for its size, and set against HSE06's band edges, with the energies of the states that are stable or nearly so from a larger supercell of 184 atoms", "program": "VASP 6.6.1, with our DFT code for the band edges and the permittivity, and pydefect 0.10.1 for the correction", "known_error": "This sort of defect wasn't checked systematically, but donors' levels deeper than 0.1 eV were 0.4 eV from measured ones on average, and anion vacancies' 0.6 eV; formation energies were 0.5 eV off for Schottky and Frenkel pairs, nearly all in halides, and a like calculation of neutral oxygen vacancies was 0.8 eV off; those tests had no larger supercell."}, "notes": ["The remaining notes are on the crystal's structure and ground state.", "A crystal with this formula and space group has been made, but this one began from another, predicted structure, and needn't have the same arrangement of atoms.", "The gap in r²SCAN is typically 20 to 30% too narrow, by our tests."], "caution": "Some of these results are doubtful; see the notes after them.", "structure": {"cell": {"a": 3.078, "c": 10.076}, "sites": [["Si", "2a", 0, 0, 0], ["Si", "2b", "1/3", "2/3", 0.2501], ["C", "2a", 0, 0, 0.1874], ["C", "2b", "1/3", "2/3", 0.4381]], "relaxed_in": "r²SCAN", "starting_structure": "a calculated one from the Alexandria database"}, "values": {"host_band_gap_eV": 3.14, "stable_charges": null, "transition_levels": [{"charges": "+3/+2", "above_valence_band_eV": 1.14, "below_conduction_band_eV": 2.0}, {"charges": "+2/0", "above_valence_band_eV": null, "below_conduction_band_eV": null}, {"charges": "0/-1", "above_valence_band_eV": null, "below_conduction_band_eV": null}], "formation_energy_with_fermi_level_at_valence_band_top_eV": {"+3": 4.16, "+2": 5.3, "+1": 7.33, "0": null, "-1": 11.89, "-2": 15.35}, "formation_energy_with_fermi_level_in_mid_gap_eV": 8.44, "growth_for_these_energies": {"favours_the_defect": "most", "chemical_potentials_from_elements_at_0_K_eV": {"Na": -0.14, "C": -0.6}, "in_equilibrium_with": ["solid NaSi from the Materials Project"]}, "unpaired_electrons": {"+3": 0, "+2": 1, "0": 1, "-1": 0}}, "ground_state": {"method": "r²SCAN", "program": "our DFT code", "energy_above_hull_meV_per_atom": 0, "magnetic_order": "none"}, "notes_on_the_results": {"notes": ["Charges from +3 to −3 were calculated, in a supercell of 96 atoms whose images lie 10.1 Å apart. There, at one mean-value k-point, away from Γ, VASP relaxed 74 defect structures with PBEsol, and then, with r²SCAN, the best at each charge that the defect held. A relaxation stops, often at its first step in the second functional, once it is predicted to gain under 4 meV more in the first or 8 meV in the second, and that gain is counted. One that runs out of steps may have up to 50 meV left. The size correction (after Kumagai and Oba) uses a static permittivity of 9.8 to 10.4 by axis. Each of two sites of C had its own search through the charges. The numbers here are for the site C2, on which the defect costs least in PBEsol at a charge of −3.", "Aligned by the mean electrostatic potential, HSE06's valence-band top lies 0.49 eV below r²SCAN's, and its conduction-band bottom 0.04 eV above r²SCAN's, whose gap is 2.61 eV with the supercell's settings. Unless it is said below, a deep level stays put while those edges move, so its depth changes by that edge's shift.", "With r²SCAN, VASP also relaxed the states that are stable or nearly so in a larger supercell, of 184 atoms whose images lie 13.0 Å apart, and corrected them likewise. That changed their energies by −0.09 eV at +3, −0.07 eV at +2, +0.25 eV at +1, 0.00 eV at 0 and +0.01 eV at −1. The results include those changes, while the structures, the relaxation that follows a capture and the energy of any state that wasn't run there are the first cell's. Counting from the valence-band top, the first cell alone gave (+3/+2) at 1.12 eV; (+2/+1) at 1.72 eV; (+1/0) at 2.08 eV; (0/−1) unsettled at 2.72 eV. Not all of that is settled. A still larger cell might move (+2/0) and (0/−1) by up to as much again, either way.", "Not every state passed its checks in the larger supercell: at a charge of 0, not every run there finished and came to rest (in the form with the electron trapped). So that cell gives no settled energy at a charge of 0. Any figure for a trapped electron that failed has the first cell's binding, and is only rough. That leaves the list of stable charges and the levels (+2/0) and (0/−1) unsettled.", "At a charge of −1, it has 3 C at 2.35 to 2.73 Å and 5 Si at 2.38 to 2.74 Å, where C had 4 Si at 1.89 Å, and lies 0.9 Å off the site, and 2 Si atoms have moved 0.9 Å away from the defect's site. At a charge of 0, with one unpaired electron and 42% of the atoms' spin on two Si, it has 6 Si at 2.36 to 2.82 Å and 4 C at 2.53 Å, where C had 4 Si at 1.89 Å, and lies 1.0 Å off the site, and 2 Si atoms have moved 0.9 Å away from the defect's site. At a charge of +2, with one unpaired electron and 48% of the atoms' spin on one Si, it has 5 Si at 2.30 to 2.60 Å and 4 C at 2.36 to 2.42 Å, where C had 4 Si at 1.89 Å (of which 1 Si is now 3.08 Å away), and lies 1.2 Å off the site, and one Si atom has moved 0.9 Å away from the defect's site. At a charge of +3, it has 5 Si at 2.27 to 2.59 Å and 4 C at 2.30 to 2.47 Å, where C had 4 Si at 1.89 Å (of which 1 Si is now 3.10 Å away), and lies 1.3 Å off the site.", "No figures are given for its capture of a hole at a charge of 0, since the larger supercell changed the energies of the two charges very unequally, but the atoms' relaxation between them was calculated only in the smaller one.", "The levels on the other site are only for information, and are from r²SCAN's energies in the first supercell, counted from HSE06's valence-band top. On C1 it costs 0.70 eV less in mid-gap, and has (+3/+2) at 1.25 eV; (+2/+1) at 2.16 eV; (+1/0) at 2.51 eV; (0/−1) unsettled at 3.10 eV.", "These numbers aren't settled, and are only for information. The charges that came out stable are +3, +2, 0 and −1. With the Fermi level at the valence-band top, the formation energy came out at 9.32 eV at a charge of 0. Counted from the valence-band top, the runs put the level (+2/0) at 2.01 eV and the level (0/−1) at 2.57 eV.", "With the Fermi level at the valence-band top, the formation energy is 19.18 eV at a charge of −3. By these runs that charge is never stable, and in a larger cell the defect may not keep it.", "The supercell's shape and volume were held, and the strain around this Na reaches its images, so the formation energies may be too high or too low.", "The size correction reaches 1.7 eV in the first supercell, so the energy at a charge of +3 is less sure. No charge more positive than +3 was calculated, though it may reach one, so a level may be missing, and the formation energy too high. Only the nearest neighbours are listed, so longer bonds may be left out. An element's sites are numbered in the order in which the structure lists them. HSE06 often makes so wide a gap too narrow, by a few tenths of an eV or, in the widest, by over 2 eV, so levels may lie further from one edge or both than is given, and one just inside the true gap may be missed. The edges' error also passes into the formation energies of charged states, and of those with a shallow or localised carrier.", "This defect has no settled list of stable charges in r²SCAN or HSE06, so the functionals aren't compared on those, or on whether it has donor or acceptor levels. The one level that can be compared is (+3/+2): r²SCAN and HSE06 put it 36% and 37% of the way up their gaps, and differ by 1% of the gap. Levels that aren't settled in r²SCAN or HSE06 are left out of this comparison, and the functionals may differ more on those. These results aren't independent: the hybrid starts from r²SCAN's structures and spins and tries no other charge, and r²SCAN takes HSE06's band edges. The defect wasn't calculated in DD-RSH-CAM."]}, "run_times": {"this_property": ["Our DFT code, r²SCAN single point (8 atoms, 192 k-points): 10 s on 4 vCPUs (Intel Xeon).", "Our DFT code, HSE06 single point with band energies (8 atoms, 192 k-points, bands at 2 k-points): 10 s on 16 vCPUs (Intel Xeon).", "Our DFT code, r²SCAN single point with band energies (8 atoms, 300 k-points, bands at 4 k-points): 7 s on 4 vCPUs (Intel Xeon).", "Our DFT code, r²SCAN DFPT Γ-point phonons, permittivity and Born charges with their ground state (8 atoms, 192 k-points, further k-points of its own for the field's response): 13 s on 16 vCPUs (Intel Xeon).", "pydefect, finite-size charge corrections, 93 runs: 2 to 4 s each on 4 vCPUs (AMD EPYC), summing to 4.2 min.", "Its runs, timed or not, include those on the perfect crystal, and any on an element, but not those behind its hull of competing phases."]}}